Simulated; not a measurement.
{"material": "Mn₂B on Cd₂SeTe(001)", "family": "metallic compounds on III–V and II–VI semiconductors", "design": {"semiconductor": "Cd2SeTe", "face": "(001)", "contact": "Mn2B"}, "method": "Our DFT code. The contact is strained by up to 7% to fit the semiconductor's face, in up to eight orientations. For each, the learned potential PET-MAD searches where the two crystals end and how their outer atoms lie. Cells are ranked by its interface energy plus its energy for straining 1 nm of the contact. The lowest four, of those within 0.4 J/m² of the lowest, are relaxed in r²SCAN with PAW at 480 eV. Each alternates semiconductor and contact, with no vacuum and two interfaces, which are searched separately. Unless the face is polar, its barrier is the mean of the two. The electrostatic potential in the semiconductor's middle places the bulk's HSE06 band edges against r²SCAN's Fermi level, and the result is the mean over the cells. A cell's k-mesh is shifted to leave out the zone's centre and its other high-symmetry points, so that r²SCAN's narrow gap holds the Fermi level back less. VASP supplied the edges' small steps from the k-mesh to the true extrema, and the valence edge's rise by spin–orbit coupling.", "check_against_measurements": {"summary": "This method failed its comparison with measurements on such contacts. Against 47 published barriers of cleanly laid contacts on III–V crystals, nearly all pure metals and two on an antimony-covered face, it was 0.30 eV off (root mean square), and 0.19 eV too low on average. The difference between two contacts on one crystal was 0.22 eV off, which is worse than the 0.17 eV of predicting none, though the difference between two semiconductors under one metal did beat that. These compounds, the ordered alloys and interface energies are unchecked. So these values are this method's, and aren't known to be a real contact's.", "properties": {}}, "no_result": "1 of its 1 cells gave no result, as their electrons didn't reach self-consistency, their distances or energies were impossible, or their runs were lost.", "run_times": ["structure search with the learned potential PET-MAD, 2 runs (248 to 253 atoms): 937 to 1,235 s each on 16 vCPUs (Intel Xeon)."]}